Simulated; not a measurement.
{"formula": "K3Ce2NpSe6", "space_group": "C2/m", "property": "refractive index and optical absorption", "method": {"name": "r²SCAN+rVV10 by independent particles, moved to HSE06's gap, without excitons, local fields, phonons or spin–orbit coupling", "program": "dft", "known_error": "We have no test on magnets, and in our tests on 54 other crystals with direct gaps over 1.2 eV, it missed the refractive index measured below the gap by 3% on average."}, "notes": ["Spin–orbit coupling, which is left out, splits a partly filled f shell, and may change the gap and this spectrum markedly.", "The onsets share the error of HSE06's gap. We have no test on such magnets, and in our tests on four magnetic dioxides of actinides HSE06 missed the measured gap by 0.3 eV on average.", "Coordinates of k are in the reciprocal axes of the conventional cell.", "The remaining notes are on the crystal's structure and ground state.", "r²SCAN leaves the 4f electron of trivalent Ce at the Fermi level, which can make an insulator a metal. A partly filled 4f shell has several states in r²SCAN, and a calculation can end in one that is up to 0.1 eV per atom above the lowest.", "A partly filled 5f shell has several states in r²SCAN, and a calculation can end in one that is up to 0.1 eV per atom above the lowest, with another gap and another ranking of the magnetic orders.", "The ground state's moments on neptunium are the spins alone, without the orbital moments that spin–orbit coupling brings. The real moments on neptunium, and their order, may be quite different, or they may vanish.", "r²SCAN puts the filled 5f levels of neptunium too high and the empty ones too low, so the real gap may be much wider than r²SCAN's.", "r²SCAN+rVV10 can choose the wrong magnetic order, or give one to a crystal that really has none."], "caution": "Some of these results are doubtful; see the notes after them.", "values": {"refractive_index_at_long_wavelengths": 2.21, "electronic_permittivity": 4.89, "refractive_index_at_589_nm": 2.36, "refractive_index_at_589_nm_by_polarisation": {"perpendicular to the ab plane": 2.16, "along a": 2.45, "along b": 2.45}, "birefringence_at_long_wavelengths": 0.192, "birefringence_at_589_nm": 0.293, "abbe_number": null, "onset_of_direct_absorption_at_1_per_μm_eV": 2.35, "onset_above_band_gap_eV": 0.29, "onset_of_direct_absorption_at_10_per_μm_eV": 2.93, "direct_absorption_at_589_nm_per_μm": 0, "efficiency_of_an_ideal_solar_cell_0.5_μm_thick_by_direct_absorption_percent": 11.3}, "structure": {"cell": {"a": 7.533, "b": 13.048, "c": 7.938, "beta": 108.44}, "sites": [["K", "2a", 0, 0, 0], ["K", "4g", 0, 0.3326, 0], ["Ce", "4h", 0, 0.1666, 0.5], ["Np", "2d", 0, 0.5, 0.5], ["Se", "4i", 0.2408, 0, 0.7131], ["Se", "8j", 0.2361, 0.3348, 0.713]], "relaxed_in": "r²SCAN+rVV10", "starting_structure": "a calculated one from the Alexandria database"}, "ground_state": {"method": "r²SCAN+rVV10", "program": "dft", "energy_above_hull_meV_per_atom": 0, "magnetic_order": "ferromagnetic", "kind_of_order_is_decided_in_this_method": false}, "notes_on_the_results": {"notes": ["Every transition is moved up by 1.41 eV, which makes the least direct gap 2.29 eV, as in HSE06. The band gap in HSE06 is 2.05 eV, and without phonons nothing is absorbed between the two.", "The transition across r²SCAN+rVV10's least direct gap, at the zone-boundary point k = (0, 1, 0), is weak: its Kane energy 2|p|²/m is 0.03 eV, as a mean over polarisations. The first transition at that point whose mean Kane energy is 1 eV or more lies 2.16 eV higher.", "Some polarisation reaches 1 per μm at 2.34 eV, and at 2.79 eV all of them do, a spread of 0.45 eV. The first polarisation lies along a and the last perpendicular to the ab plane, 88° apart. In between, the strongest absorption falls back to 0.86 per μm, at 2.74 eV.", "Up to 9 eV, the mean ε₂, smoothed by 0.1 eV, has peaks of 2.7 at 3.1 eV, 1.1 at 4.0 eV, 6.1 at 5.2 eV and 7.7 at 7.9 eV.", "The mean index rises by 0.1250 from 656 to 486 nm, for an Abbe number of 10.9, which doesn't count, since the crystal absorbs at or near those wavelengths.", "Sunlight (AM1.5G) offers 13.4 mA/cm² above the band gap of 2.05 eV, of which a film 500 nm thick on a mirror, with no reflection at its front, absorbs 7.0 by direct transitions. With only the radiative loss of a perfect absorber with that gap, a film's efficiency would be 11.3%. That is as uncertain as the absorption near the edge.", "The shift exceeds the gap that it corrects, so the strength of the absorption near the edge is uncertain. Where that absorption is strong, the index is uncertain too, even at long wavelengths. In a magnet one shift for all transitions is crude, and those within an ion's own shell, which colour many such crystals, are missing. With Np, spin–orbit coupling could lower the edge by anything from almost nothing to about 1.2 eV, and no value from this spectrum is corrected for that. If p, d or f levels of Np form a band edge, spin–orbit coupling mixes them, which can brighten a weak or forbidden transition, though not one that parity forbids, and can shrink the spread between polarisations. r²SCAN+rVV10 misplaces the f levels of Ce and Np, so the transitions from or to them are unreliable.", "The remaining notes are on the crystal's structure and ground state.", "The magnetic order is undecided, since the lowest states are too close to rank with confidence.", "The gap depends on the order: in r²SCAN+rVV10 and on the same k-points, another state, with opposed spins and no net moment, has a gap that is 0.05 eV wider."]}, "run_times": {"this_property": ["HSE06 single point with band energies, 2 runs (12 atoms, 3×3×3 k-mesh, bands at 6 k-points, spin-polarised): 5.8 to 30 min each on 16 vCPUs.", "PBEsol+U single point, 2 runs (12 atoms, 8 k-points, spin-polarised): 32 s to 4.9 min each on 4 vCPUs (Intel Xeon).", "PBEsol+U search for the lowest filling of the orbitals (12 atoms, 8 k-points, spin-polarised, light settings): 4.6 min on 4 vCPUs (Intel Xeon).", "r²SCAN+rVV10 single point with independent-particle optics, 2 runs (12 atoms, 108 k-points, spin-polarised): 7.0 min (1 k-point for the optics, 56 empty bands) and 14 min (101 empty bands, k·p interpolation between the k-points) on 16 vCPUs (Intel Xeon).", "Together these used 16 vCPU-hours."]}}